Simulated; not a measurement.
{"formula": "Cu2ZnSnSe4", "space_group": "I-42m", "property": "surface energy and work function", "of": {"face": "(1 1 0)", "terminations": ["Cu2Se2, with ZnSnSe2 at 2.01 Å beneath it as cut", "ZnSnSe2, with Cu2Se2 at 2.01 Å beneath it as cut"]}, "method": {"name": "r²SCAN on a slab", "program": "dft", "known_error": "In our r²SCAN tests, work functions were 0.2 eV too low on average and up to 0.7 (37 faces of 16 crystals), and five elements' mean surface energies within 21% of measurement; compounds' are untested."}, "notes": ["The surface stress is rough: in our test on one face of a metal, it went from 0.8 to 1.9 N/m with the mesh and the thickness.", "The cut breaks 4.4 Cu–Se (2.41 Å), 2.2 Sn–Se (2.59 Å) and 2.2 Zn–Se (2.47 Å) bonds per nm², for the two new faces together.", "The slab's two sides differ, so its energy and stress are their means, and any pair of numbers is in the order of the terminations.", "The slab is bare and stoichiometric. A learned potential (PET-OMat) chose its cut and starting positions, from which r²SCAN relaxed it, with its middle held. A reconstruction may have been missed, and no other thickness was tried.", "The values leave out spin–orbit coupling.", "The remaining notes are on the crystal's structure and ground state.", "r²SCAN puts Cu's and Ag's filled d levels too high, so such a compound's gap is typically 0.6 to 1.1 eV too narrow, and can close."], "values": {"mean_surface_energy_J_per_m2": 0.45, "work_function_eV": [5.53, 5.32], "mean_tensile_surface_stress_averaged_over_directions_N_per_m": 0.6, "outer_atoms_move_out_from_slab_middle_A": [{"Se": {"least": 0.05, "greatest": 0.19}, "Cu": -0.52}, {"Se": 0.07, "Sn": 0.27, "Zn": -0.48}]}, "structure": {"cell": {"a": 5.69, "c": 11.417}, "sites": [["Cu", "4d", 0, 0.5, 0.25], ["Zn", "2a", 0, 0, 0], ["Sn", "2b", 0, 0, 0.5], ["Se", "8i", 0.2411, 0.2411, 0.1342]], "relaxed_in": "r²SCAN", "starting_structure": "a calculated one from the Materials Project", "slab": {"atoms": 24, "thickness_A": 12.1, "surface_cell": {"a": 6.98, "b": 6.98, "gamma": 109.6}}}, "ground_state": {"method": "r²SCAN", "program": "dft", "energy_above_hull_meV_per_atom": 9, "magnetic_order": "none"}, "run_times": {"this_property": ["The learned potential PET-OMat, first guess at the structure, which DFT may not use (8 atoms): 7 s on 4 vCPUs (Intel Xeon).", "The learned potential PET-OMat, screening and relaxations of candidate slabs, 3 runs (at most 112 atoms): from 34 s (1 face) to 4.6 min (13 faces) on 16 vCPUs (AMD EPYC), summing to 6.1 min.", "r²SCAN relaxation in a fixed cell, 4 runs (cell with vacuum): from 43 s (24 atoms, 49 k-points, 5 steps) to 5.5 min (48 atoms, 24 k-points, 7 steps) on 16 vCPUs, summing to 10 min.", "r²SCAN single point, 6 runs: from 57 s (24 atoms, 64 k-points, cell with vacuum) to 3.2 min (48 atoms, 48 k-points, cell with vacuum) on 16 vCPUs, summing to 11 min.", "r²SCAN single point, 2 runs (8 atoms): 1.7 min (1,200 k-points) and 1.9 min (1,088 k-points) on 4 vCPUs (AMD EPYC).", "r²SCAN single point with band energies, 3 runs (cell with vacuum): from 56 s (24 atoms, 100 k-points, bands at 28 k-points) to 4.3 min (48 atoms, 48 k-points, bands at 17 k-points) on 16 vCPUs (AMD EPYC), summing to 8.6 min.", "Together these used 9.7 vCPU-hours.", "These runs were for 4 cuts of its faces together."]}}